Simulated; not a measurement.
{"formula": "ZrTi2Ni4Sb4", "space_group": "I-42m", "property": "elastic stiffness", "method": {"name": "r²SCAN, from the stresses under strains of about 1% with the atoms relaxed, at 0 K", "program": "dft", "known_error": "In our tests of r²SCAN on semiconductors and insulators without moments, the bulk modulus was typically 6% from the measured one (167 crystals), and the shear modulus 4%, mostly too high (57)."}, "notes": ["The constants are the independent ones, in Voigt's notation, with x along a and y in the plane of a and b.", "The first three moduli are a polycrystal's, as Hill's means of Reuss's and Voigt's bounds, and they give the sound speeds and the Debye temperature. The hydrostatic bulk modulus is a single crystal's, in the limit of zero pressure. The minimum conductivity is Cahill's estimate of what vibrations alone would carry in the same solid fully disordered, at high temperature, and isn't the crystal's.", "An elastically stable crystal can still have unstable vibrations.", "The values leave out spin–orbit coupling."], "caution": "The crystal's structure or ground state is in some doubt; see the notes after the results.", "values": {"bulk_modulus_GPa": 122, "shear_modulus_GPa": 67.9, "young_modulus_GPa": 172, "poisson_ratio": 0.27, "elastically_stable": true, "elastic_constants_GPa": {"C11": 218, "C12": 78.4, "C13": 76.6, "C33": 201, "C44": 66.0, "C66": 72.6}, "density_g_per_cm3": 7.26, "hydrostatic_bulk_modulus_GPa": 122, "bulk_modulus_bounds_GPa": [122, 122], "shear_modulus_bounds_GPa": [67.8, 68.0], "universal_anisotropy_index": 0.01, "bulk_over_shear_modulus": 1.8, "young_moduli_along_x_y_z_GPa": [176, 176, 161], "linear_compressibilities_along_x_y_z_per_TPa": [2.59, 2.59, 3.01], "longitudinal_sound_speed_km_per_s": 5.41, "transverse_sound_speed_km_per_s": 3.06, "mean_sound_speed_km_per_s": 3.4, "debye_temperature_K": 380, "minimum_lattice_thermal_conductivity_W_per_m_K": 0.9}, "structure": {"cell": {"a": 5.954, "c": 11.733}, "sites": [["Zr", "2a", 0, 0, 0], ["Ti", "4d", 0, 0.5, 0.25], ["Ni", "8i", 0.2408, 0.2408, 0.1328], ["Sb", "4c", 0, 0.5, 0], ["Sb", "4e", 0, 0, 0.2635]], "relaxed_in": "r²SCAN", "starting_structure": "a calculated one from the Open Quantum Materials Database"}, "ground_state": {"method": "r²SCAN", "program": "dft", "energy_above_hull_meV_per_atom": 11, "magnetic_order": "none"}, "notes_on_the_results": {"notes": ["The remaining notes are on the crystal's structure and ground state.", "Without spin–orbit coupling, a narrow gap in r²SCAN of a compound of Sb, Te, Hg or Tl can be too wide as well as too narrow."]}, "run_times": {"this_property": ["r²SCAN relaxation in a fixed cell for the elastic constants, 5 runs (11 atoms, 245 k-points): from 16 s (2 steps) to 55 s (4 steps) on 16 vCPUs (AMD EPYC), summing to 2.9 min."]}}